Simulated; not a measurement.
{"formula": "BaCuSn2", "space_group": "Cmmm", "property": "Bader charges", "method": {"name": "r²SCAN, with Bader's analysis of the density", "program": "our DFT code", "known_error": "In our tests on over 100 crystals, our DFT code's and VASP's mean charges of an element differed by 0.01 e in the median, and by about 0.3 e at most, in perchlorates, where our DFT code's match a calculation with all the electrons."}, "notes": ["Sites are numbered by element in the order of the structure's list, and are given only where an element's atoms differ by 0.05 e or more.", "A Bader charge is not an oxidation state: in a salt it's usually smaller, and in an alloy it also counts how the atoms share the space.", "Our own script averages the atoms' charges, and gives any maximum of the density on a bond between two like atoms of a non-metal or metalloid to those atoms.", "Electrons between the atoms, as in an electride, count as an atom's unless the density has a maximum there.", "The values leave out spin–orbit coupling."], "values": {"mean_charges_e": {"Ba": 1.24, "Cu": -0.27, "Sn": -0.48}, "charges_of_unlike_sites_e": {"Sn1": -0.35, "Sn2": -0.28, "Sn3": -0.65}, "mean_basin_volumes_Å3": {"Ba": 28.0, "Cu": 18.1, "Sn": 32.4}}, "structure": {"cell": {"a": 4.609, "b": 19.567, "c": 4.917}, "sites": [["Ba", "4i", 0, 0.3561, 0], ["Cu", "4j", 0, 0.0723, 0.5], ["Sn", "2a", 0, 0, 0], ["Sn", "2c", 0.5, 0, 0.5], ["Sn", "4j", 0, 0.2069, 0.5]], "relaxed_in": "r²SCAN", "starting_structure": "a calculated one from the Alexandria database"}, "ground_state": {"method": "r²SCAN", "program": "our DFT code", "energy_above_hull_meV_per_atom": 70, "magnetic_order": "none"}, "notes_on_the_results": {"notes": ["The remaining notes are on the crystal's structure and ground state.", "Another structure of this formula, one from the Materials Project in space group Cmcm, lies 44 meV per atom below the crystal."]}, "run_times": {"this_property": ["Our DFT code, r²SCAN single point with Bader charges (8 atoms, 450 k-points): 72 s on 4 vCPUs (Intel Xeon)."]}}